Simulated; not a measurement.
{"formula": "C6H8Ag2N4O6S", "space_group": "P-1", "property": "Bader charges", "method": {"name": "r²SCAN+rVV10, with Bader's analysis of the density", "program": "our DFT code", "known_error": "In our tests on over 100 crystals, our DFT code's and VASP's mean charges of an element differed by 0.01 e in the median, and by about 0.3 e at most, in perchlorates, where our DFT code's match a calculation with all the electrons."}, "notes": ["Sites are numbered by element in the order of the structure's list, and are given only where an element's atoms differ by 0.05 e or more.", "A Bader charge is not an oxidation state: in a salt it's usually smaller, and in an alloy it also counts how the atoms share the space.", "Our own script averages the atoms' charges, and gives any maximum of the density on a bond between two like atoms of a non-metal or metalloid to those atoms.", "The remaining notes are on the crystal's structure and ground state.", "r²SCAN+rVV10 puts Cu's and Ag's filled d levels too high, so such a compound's gap is typically 0.6 to 1.1 eV too narrow, and can close."], "structure": {"cell": {"a": 8.092, "b": 8.686, "c": 8.888, "alpha": 87.03, "beta": 74.15, "gamma": 66.77}, "sites": [["Ag", "2i", 0.0693, 0.205, 0.4467], ["Ag", "2i", 0.2628, 0.4594, 0.3817], ["C", "2i", 0.1247, 0.1968, 0.792], ["C", "2i", 0.1408, 0.1877, 0.0696], ["C", "2i", 0.1647, 0.2518, 0.9192], ["C", "2i", 0.2239, 0.3837, 0.8973], ["C", "2i", 0.2399, 0.4529, 0.7496], ["C", "2i", 0.2583, 0.4423, 0.026], ["O", "2i", 0.1174, 0.9404, 0.3293], ["O", "2i", 0.235, 0.8119, 0.9276], ["O", "2i", 0.2798, 0.7041, 0.4673], ["O", "2i", 0.3804, 0.699, 0.1833], ["O", "2i", 0.4315, 0.8855, 0.3454], ["O", "2i", 0.4783, 0.8416, 0.6512], ["N", "2i", 0.1375, 0.2697, 0.6588], ["N", "2i", 0.1682, 0.252, 0.1862], ["N", "2i", 0.1953, 0.3991, 0.6377], ["N", "2i", 0.2279, 0.3809, 0.1636], ["H", "2i", 0.0758, 0.0963, 0.8], ["H", "2i", 0.0954, 0.0853, 0.0952], ["H", "2i", 0.298, 0.7873, 0.0105], ["H", "2i", 0.2858, 0.5555, 0.7234], ["H", "2i", 0.306, 0.5436, 1.0168], ["H", "2i", 0.3248, 0.8207, 0.8319], ["H", "2i", 0.4473, 0.8532, 0.5511], ["H", "2i", 0.4764, 0.0704, 0.3426], ["S", "2i", 0.3021, 0.8086, 0.3293]], "relaxed_in": "r²SCAN+rVV10", "starting_structure": "a measured one from the Crystallography Open Database"}, "values": {"mean_charges_e": {"Ag": 0.69, "C": 0.43, "O": -1.36, "N": -0.76, "H": 0.4, "S": 4.03}, "charges_of_unlike_sites_e": {"C1": 0.63, "C2": 0.63, "C3": 0.01, "C4": 0.03, "C5": 0.64, "C6": 0.63, "O1": -1.41, "O2": -1.26, "O3": -1.38, "O4": -1.42, "O5": -1.43, "O6": -1.25, "H1": 0.18, "H2": 0.19, "H3": 0.61, "H4": 0.16, "H5": 0.18, "H6": 0.62, "H7": 0.63, "H8": 0.63}, "mean_basin_volumes_Å3": {"Ag": 19.5, "C": 8.8, "O": 16.8, "N": 11.6, "H": 3.5, "S": 3.6}}, "ground_state": {"method": "r²SCAN+rVV10", "program": "our DFT code", "energy_above_hull_meV_per_atom": 294, "magnetic_order": "none"}, "notes_on_the_results": {"notes": ["The remaining notes are on the crystal's structure and ground state.", "Its volume ends 6% smaller than in the measured structure from which it began. The calculation leaves out thermal and zero-point expansion."]}, "run_times": {"this_property": ["Our DFT code, r²SCAN+rVV10 single point with Bader charges (54 atoms, 80 k-points): 44 s on 16 vCPUs (AMD EPYC)."]}}